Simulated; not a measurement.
{"formula": "Mg4InSn4", "space_group": "I4/m", "property": "Mössbauer parameters", "of": {"nucleus": "119Sn"}, "method": {"name": "r²SCAN", "program": "dft", "known_error": "In our tests its isomer shifts missed 27 measured ones by 0.12 mm/s on average, and its splittings were typically a quarter off, and too large for tin(II)."}, "notes": ["The parameters are for atoms at rest. Velocities are for the γ ray of 23.87 keV. The splitting has the sign of eQVzz, for the excited level's tabulated quadrupole moment Q of −132 mb (Stone, IAEA, INDC(NDS)-0833, 2021).", "The isomer shift is against CaSnO₃ or SnO₂, from the density at the nucleus by a straight line that is fitted to the measured shifts of 27 sites. How well it ranks similar crystals hasn't been tested.", "Spin–orbit coupling is left out, which can move the gradients at and beside In and Sn. In our tests it moved some heavy elements' by next to nothing, and Bi's in Bi₂Se₃ by over half.", "The remaining notes are on the crystal's structure and ground state.", "r²SCAN puts grey tin, the reference for Sn, about 0.1 eV per atom too far below white tin, the metal (against the real difference in Mehl et al., arXiv:2010.07168). So a metal's formation energy can be about 0.1 eV too high for each Sn atom, as our fit to measured intermetallics also finds, with a wide scatter. That changes its energy above the hull only where elemental Sn is a competing phase."], "values": {"sites": {"Sn": {"isomer_shift_mm_per_s": 2.67, "quadrupole_splitting_mm_per_s": 1.06, "Vzz_1e21_V_per_m2": -12.7, "asymmetry": 0.11, "Vzz_axis": "at right angles to c"}}}, "structure": {"cell": {"a": 11.167, "c": 3.491}, "sites": [["Mg", "8h", 0.3149, 0.361, 0], ["In", "2a", 0, 0, 0], ["Sn", "8h", 0.0464, 0.3192, 0]], "relaxed_in": "r²SCAN", "starting_structure": "a calculated one from the Alexandria database"}, "ground_state": {"method": "r²SCAN", "program": "dft", "energy_above_hull_meV_per_atom": 167, "magnetic_order": "none"}, "notes_on_the_results": {"notes": ["By Löwdin's projections, Sn's valence shell holds 1.78 s and 2.98 p electrons, of which the p orbital along the axis of Vzz holds 1.17 electrons, and the two across it 0.90 each on average. These counts move charge from anions to cations, so they compare only between sites with like neighbours, and to about 0.03 electron. In our tests such counts followed large changes of a gradient, but not always those of about 10%. In a few test crystals an s electron was worth about +3.6 mm/s of shift, and a p electron −0.4."]}, "run_times": {"this_property": ["r²SCAN single point with electric field gradients, 2 runs (9 atoms): 10 s (1,029 k-points) and 15 s (2,187 k-points) on 16 vCPUs (AMD EPYC).", "r²SCAN single point (9 atoms, 625 k-points): 10 s on 16 vCPUs (AMD EPYC).", "Together these used 9.3 vCPU-minutes."]}}